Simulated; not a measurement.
{"material": "amorphous Hf₅₃Zr₂₆Al₁₃Ba₈ oxynitride with 28% N", "family": "amorphous high-κ oxides", "design": {"base": "Hf", "second": "Al", "second_percent": 13, "third": "Ba", "third_percent": 8, "fourth": "Zr", "fourth_percent": 26, "nitrogen": 28}, "nominal_atomic_percent": {"Al": 4.95, "Ba": 3.05, "Hf": 20.17, "N": 17.34, "O": 44.59, "Zr": 9.9}, "method": "One cell of this glass, which learned potentials quenched from the melt and DFT then relaxed. One cell's values scatter about the glass's. Springs kept the hot anions from pairing. So fast a quench leaves more disorder than a real glass has, and the composition may really crystallise or unmix. VASP then calculated the cells in r²SCAN+rVV10 at one k-point, without spin. A cell counts as relaxed if no force is over 0.15 eV/Å. A learned potential proposes how the ions follow a strain or a field, and directions in which it slides are pinned. That can leave one cell's modulus a fifth too high. The moduli are Voigt's averages, an upper bound. Neighbours are counted within 1.32 times the cation's usual distance to its three nearest anions, and their means are over the cations. The mean bond length averages each kind of bond's median. The formation energy is from the elements' crystals and molecules, whose runs had their own cutoff and k-meshes, with no correction. The electrons' responses are plain r²SCAN's. The spectrum is of independent electrons on a finer mesh, with the empty bands raised by HSE06's shift. Tauc's line is fitted where α is 30,000 to 200,000 per cm, and no gap is given where it ends well below the cells' lowest transitions. The index is at 633 nm, from ε∞ in a finite field, with that spectrum's dispersion.", "check_against_measurements": {"summary": "Against measurements on dense films and bulk glasses of oxides and oxynitrides, this method's mean error, and its root-mean-square error in a change, were: density 1% low and 5% (45 cases); Young's modulus 18% low and 21% (29 cases); index 1% high and 3% (34 cases); dielectric constant κ 3% low and 37% (76 cases); Tauc gap 13% low and 23% (31 cases, and 1 with no value). Over amorphous materials of all sorts, they were 1% high and 2% for 50 bond lengths, and 1% high and 13% for 53 coordination numbers. No formation energy or thermal conductivity was compared.", "properties": {"density": {"bar": "met", "least_change_taken_as_resolved": "12%"}, "Young's modulus": {"bar": "missed, with an error in a change of 21% (23% among films), against a bar of 11% and 64% for predicting no change", "least_change_taken_as_resolved": "26%"}, "refractive index": {"bar": "missed, with an error in a change of 4.1% among films, against a bar of 3.5% and 19% for predicting no change", "least_change_taken_as_resolved": "7%"}, "dielectric constant κ": {"bar": "missed, with an error in a change of 37% (45% among films), against a bar of 15% and 90% for predicting no change", "least_change_taken_as_resolved": "57%"}, "Tauc gap": {"bar": "missed, with an error in a change of 23%, against a bar of 9% and 39% for predicting no change", "least_change_taken_as_resolved": "26%"}, "mean bond length": {"bar": "missed, with an error in a change of 2.7% among films, against a bar of 2% and 22% for predicting no change", "least_change_taken_as_resolved": "4%"}, "mean coordination number": {"bar": "missed, with an error in a change of 13% (15% among films), against a bar of 10% and 69% for predicting no change", "least_change_taken_as_resolved": "17%"}}}, "atoms_in_the_cell": {"Al": 5, "Ba": 3, "Hf": 20, "N": 17, "O": 45, "Zr": 10}, "density_g_per_cm3": 7.467, "youngs_modulus_gpa": 157.129, "mean_coordination": 5.895, "mean_bond_length_angstrom": 2.16, "formation_energy_ev_per_atom": -3.036, "static_dielectric_constant": 17.996, "refractive_index": 2.233, "tauc_gap_ev": 3.614, "bulk_modulus_gpa": 136.713, "shear_modulus_gpa": 60.044, "electronic_dielectric_constant": 4.751, "hse06_gap_between_levels_at_gamma_ev": 3.958, "failures": [], "structure_from_the_learned_potential": {"cubic_cell_side_angstrom": 11.005, "positions_angstrom": {"Al": [[9.503, 3.238, 1.356], [0.229, 3.562, 5.45], [5.383, 7.333, 9.896], [9.007, 10.48, 8.805], [6.326, 6.089, 3.901]], "Ba": [[6.768, 8.596, 7.004], [6.62, 1.486, 3.153], [4.188, 9.034, 4.213]], "Hf": [[8.45, 4.818, 6.311], [1.751, 0.417, 6.187], [7.329, 6.325, 1.104], [0.612, 8.731, 3.177], [2.945, 2.756, 4.187], [10.9, 0.787, 3.428], [8.076, 1.715, 10.364], [9.272, 6.174, 3.512], [10.325, 3.023, 8.596], [2.087, 8.625, 7.765], [3.285, 10.905, 1.183], [10.378, 6.069, 0.523], [5.24, 2.574, 6.401], [10.463, 9.252, 6.131], [2.303, 3.106, 8.068], [1.756, 2.819, 0.929], [4.799, 2.342, 9.776], [9.877, 6.971, 8.623], [5.974, 9.944, 0.42], [4.79, 5.621, 6.792]], "N": [[0.938, 1.964, 4.775], [2.402, 9.571, 9.582], [6.642, 4.292, 7.069], [9.059, 1.43, 8.492], [7.698, 10.658, 10.277], [0.695, 10.18, 7.463], [0.908, 10.157, 4.616], [3.026, 6.749, 7.058], [0.47, 7.103, 10.143], [4.724, 0.52, 10.706], [6.657, 3.055, 9.926], [9.151, 0.409, 4.326], [8.982, 4.963, 1.874], [8.845, 10.143, 6.957], [5.701, 5.545, 2.3], [3.333, 10.008, 6.812], [0.235, 7.531, 7.063]], "O": [[3.61, 3.438, 0.033], [5.349, 1.235, 7.982], [3.012, 2.133, 6.387], [4.296, 4.208, 5.433], [3.766, 6.707, 10.345], [1.707, 4.488, 4.644], [2.636, 1.506, 2.472], [1.106, 3.14, 9.756], [6.969, 1.784, 5.748], [7.71, 5.125, 4.464], [2.948, 1.344, 8.921], [4.985, 10.7, 2.247], [5.878, 6.484, 8.397], [7.593, 9.988, 1.784], [1.727, 7.224, 4.279], [0.892, 4.266, 7.075], [8.279, 1.99, 1.348], [8.542, 6.723, 6.977], [10.298, 9.992, 2.183], [7.524, 7.289, 3.166], [9.634, 3.19, 10.547], [4.605, 1.776, 4.573], [9.285, 4.739, 8.283], [4.099, 9.02, 0.622], [10.927, 2.363, 2.025], [1.923, 9.304, 1.779], [6.649, 9.685, 4.62], [2.908, 6.631, 1.745], [5.488, 6.786, 5.278], [9.096, 7.628, 1.146], [9.676, 3.04, 6.276], [10.364, 10.66, 10.163], [2.99, 4.021, 2.433], [5.978, 5.56, 10.711], [10.328, 5.155, 4.931], [4.196, 3.803, 8.19], [9.06, 8.635, 9.266], [9.799, 8.21, 4.331], [0.743, 1.672, 7.681], [1.699, 0.903, 0.236], [0.806, 4.684, 1.149], [0.05, 6.789, 2.41], [5.342, 9.043, 9.227], [8.615, 5.99, 10.27], [6.524, 7.959, 0.194]], "Zr": [[8.247, 9.52, 3.617], [9.139, 9.513, 0.394], [8.693, 1.133, 6.29], [2.383, 7.994, 0.054], [4.249, 10.623, 8.649], [1.417, 6.155, 6.073], [1.119, 0.263, 9.359], [1.683, 5.58, 2.882], [7.147, 4.845, 9.085], [4.263, 5.249, 0.963]]}}, "structure_relaxed_by_dft": {"cubic_cell_side_angstrom": 11.001, "positions_angstrom": {"Al": [[9.507, 3.24, 1.352], [0.223, 3.558, 5.45], [5.389, 7.326, 9.893], [8.98, 10.479, 8.802], [6.319, 6.092, 3.903]], "Ba": [[6.744, 8.594, 6.982], [6.6, 1.508, 3.144], [4.189, 9.033, 4.212]], "Hf": [[8.45, 4.82, 6.307], [1.761, 0.413, 6.191], [7.331, 6.33, 1.103], [0.619, 8.721, 3.179], [2.942, 2.754, 4.199], [10.919, 0.783, 3.407], [8.077, 1.711, 10.363], [9.268, 6.186, 3.516], [10.32, 3.037, 8.593], [2.07, 8.61, 7.785], [3.269, 10.897, 1.18], [10.381, 6.061, 0.519], [5.231, 2.553, 6.398], [10.449, 9.247, 6.134], [2.303, 3.117, 8.071], [1.759, 2.819, 0.929], [4.795, 2.335, 9.775], [9.856, 6.965, 8.615], [5.965, 9.942, 0.437], [4.791, 5.607, 6.801]], "N": [[0.935, 1.964, 4.775], [2.403, 9.586, 9.589], [6.648, 4.27, 7.076], [9.057, 1.44, 8.491], [7.685, 10.653, 10.268], [0.701, 10.179, 7.458], [0.919, 10.16, 4.615], [3.025, 6.728, 7.08], [0.481, 7.107, 10.138], [4.71, 0.509, 10.693], [6.65, 3.059, 9.964], [9.173, 0.404, 4.325], [8.988, 4.967, 1.873], [8.836, 10.144, 6.963], [5.705, 5.541, 2.297], [3.326, 9.995, 6.812], [0.236, 7.532, 7.058]], "O": [[3.606, 3.438, 0.026], [5.345, 1.237, 7.99], [2.999, 2.16, 6.388], [4.323, 4.196, 5.414], [3.767, 6.705, 10.341], [1.708, 4.481, 4.657], [2.625, 1.498, 2.476], [1.1, 3.114, 9.767], [6.961, 1.773, 5.73], [7.707, 5.142, 4.466], [2.938, 1.348, 8.902], [4.984, 10.709, 2.234], [5.88, 6.477, 8.39], [7.593, 9.982, 1.779], [1.735, 7.214, 4.278], [0.874, 4.259, 7.082], [8.311, 1.963, 1.353], [8.548, 6.745, 6.953], [10.301, 9.985, 2.182], [7.51, 7.288, 3.157], [9.616, 3.222, 10.539], [4.572, 1.721, 4.586], [9.278, 4.76, 8.267], [4.105, 9.015, 0.623], [10.937, 2.365, 2.009], [1.928, 9.3, 1.783], [6.656, 9.7, 4.601], [2.91, 6.631, 1.745], [5.488, 6.787, 5.286], [9.098, 7.616, 1.171], [9.665, 3.045, 6.276], [10.354, 10.659, 10.156], [2.995, 4.015, 2.437], [5.978, 5.574, 10.708], [10.322, 5.146, 4.921], [4.204, 3.8, 8.177], [9.061, 8.637, 9.265], [9.806, 8.21, 4.327], [0.734, 1.68, 7.681], [1.696, 0.901, 0.242], [0.813, 4.682, 1.148], [0.059, 6.786, 2.403], [5.323, 9.02, 9.204], [8.624, 6.002, 10.266], [6.544, 7.967, 0.172]], "Zr": [[8.255, 9.527, 3.599], [9.132, 9.491, 0.375], [8.694, 1.138, 6.276], [2.382, 7.987, 0.067], [4.246, 10.612, 8.644], [1.414, 6.142, 6.084], [1.105, 0.284, 9.363], [1.688, 5.573, 2.884], [7.149, 4.831, 9.095], [4.261, 5.251, 0.952]]}}, "run_times": ["melt and quench on the learned potential PET-MAD-S 1.6 (with VASP's single points, to correct its pressure), 6 runs (97 to 100 atoms): 5,288 to 6,688 s each on 4 vCPUs (AMD EPYC).", "r²SCAN+rVV10 relaxation in VASP, 6 runs (97 to 100 atoms): 408 to 1,506 s each on 16 vCPUs (AMD EPYC, Intel Xeon).", "r²SCAN response to a field in VASP, 4 runs (97 to 100 atoms): 1,083 to 2,421 s each on 16 vCPUs (AMD EPYC, Intel Xeon).", "r²SCAN+rVV10 force constants in VASP, 4 runs (97 to 100 atoms): 822 to 1,070 s each on 16 vCPUs (AMD EPYC).", "r²SCAN+rVV10 elastic constants in VASP, 6 runs (97 to 100 atoms): 726 to 1,523 s each on 16 vCPUs (AMD EPYC, Intel Xeon).", "HSE06 levels in VASP, 4 runs (97 to 100 atoms): 175 to 337 s each on 16 vCPUs (AMD EPYC, Intel Xeon).", "r²SCAN optical spectrum in VASP, 4 runs (97 to 100 atoms): 605 to 1,191 s each on 16 vCPUs (AMD EPYC, Intel Xeon)."]}